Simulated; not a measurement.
{"formula": "SrBiSe3", "space_group": "C2/m", "property": "band gap", "method": {"name": "HSE06, without phonons or spin–orbit coupling, but for the values that name the coupling", "program": "dft", "known_error": "In our tests on 56 compounds of Tl, Pb or Bi, HSE06 without spin–orbit coupling missed the measured gap by 0.5 eV on average, and was usually too wide."}, "notes": ["HSE06's band edges were sought on its k-mesh, at points where the ground state's bands lie at or near their edges, and where its own levels pointed to a narrower gap. So a place that symmetry doesn't fix is usually taken from those bands, and is only rough.", "The change that spin–orbit coupling makes to the gap is from HSE06 made self-consistent with it.", "In our tests on 16 gaps under 4 eV, HSE06 with the coupling was 0.2 eV narrower than measured on average, and it can be 1 eV narrower in an ionic crystal.", "Coordinates of k are in the reciprocal axes of the conventional cell."], "structure": {"cell": {"a": 15.014, "b": 5.698, "c": 8.155, "beta": 113.26}, "sites": [["Sr", "4i", 0.1146, 0, 0.3129], ["Bi", "4i", 0.344, 0, 0.1216], ["Se", "4i", 0.1326, 0, 0.927], ["Se", "4i", 0.3371, 0, 0.4434], ["Se", "4i", 0.4531, 0, 0.8388]], "relaxed_in": "r²SCAN+rVV10", "starting_structure": "a calculated one from the Alexandria database"}, "values": {"band_gap_eV": 1.56, "gap_type": "indirect", "valence_top_at": "near k = (0.2, 0.57, −0.29)", "conduction_bottom_at": "near k = (0.92, 0.47, −0.43)", "least_direct_gap_eV": 1.61, "least_direct_gap_at": "near k = (0.05, 0.54, −0.3)", "band_gap_with_spin_orbit_eV": 1.08, "least_direct_gap_with_spin_orbit_eV": 1.11}, "ground_state": {"method": "r²SCAN+rVV10", "program": "dft", "energy_above_hull_meV_per_atom": 142, "band_gap_eV": 1.37, "band_gap_with_spin_orbit_eV": 0.92, "magnetic_order": "none"}, "notes_on_the_results": {"notes": ["At their nearest, the two edges' k-points lie 0.21 Å⁻¹ apart.", "The remaining notes are on the crystal's structure and ground state.", "The crystal lies 142 meV per atom above another structure of this formula, one from the Materials Project in space group P2_12_12_1."]}, "run_times": {"this_property": ["HSE06 single point with band energies, 2 runs (10 atoms, bands at 4 k-points): 12 s (15 k-points) and 43 s (48 k-points) on 16 vCPUs.", "HSE06+SOC single point with band energies (10 atoms, 15 k-points, bands at 4 k-points): 2.0 min on 32 vCPUs (Intel Xeon).", "Together these used 79 vCPU-minutes."]}}